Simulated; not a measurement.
{"formula": "YbAl3CmO7", "space_group": "Cmm2", "property": "magnetic ground state among collinear orders", "method": {"name": "r²SCAN", "program": "dft", "known_error": "On compounds of Ce, Yb and the actinides in our tests, it told rightly whether a magnet has a net moment or is an antiferromagnet in 29 of 41, and gave moments to 30 of 43 that have no magnetic order."}, "notes": ["The moments are spins alone, and a site's is that within a sphere whose radius is about 0.4 of its atom's shortest bond.", "The values with spin–orbit coupling rest on a further run, with no atom moved and the spins started along c. All the others leave it out.", "Nearly all the compounds of Cm from which the hull is built are copies of like elements' compounds, so a missing competing phase is likelier than usual.", "r²SCAN binds trivalent Yb too weakly, by about 0.6 eV for each Yb atom beyond its usual error, and divalent YbCl₂ by 0.4, in our tests against measurement.", "r²SCAN can choose the wrong magnetic order in a metal."], "caution": "Some of these results are doubtful; see the notes after them.", "structure": {"cell": {"a": 10.89, "b": 11.041, "c": 5.1}, "sites": [["Yb", "4d", 0.1594, 0, 0], ["Al", "4c", 0.25, 0.25, 0.48], ["Al", "4d", 0.3541, 0, 0.4441], ["Al", "4e", 0, 0.1421, 0.5249], ["Cm", "4e", 0, 0.3373, 0.9739], ["O", "2a", 0, 0, 0.6704], ["O", "2b", 0, 0.5, 0.2999], ["O", "4d", 0.3619, 0, 0.7843], ["O", "4e", 0, 0.1432, 0.1855], ["O", "8f", 0.1237, 0.2165, 0.6805], ["O", "8f", 0.2126, 0.375, 0.284]], "relaxed_in": "r²SCAN", "starting_structure": "a guess, made by putting other elements into another crystal's structure, with its cell estimated from like compounds, by learned potentials and a fit to DFT's volumes"}, "values": {"magnetic_order": "antiferromagnetic", "kind_of_order_is_decided_in_this_method": true, "net_moment_μB_per_formula_unit": 0.0, "site_moments_μB": {"Yb": [0.08, -0.08], "Cm": [6.45, -6.45]}, "with_spin_orbit": {"sizes_of_spin_moments_μB": {"Cm": 6.26}}, "without_it_on_the_same_k_points": {"sizes_of_spin_moments_μB": {"Cm": 6.44}}, "list_of_orders": [{"order": "the ground state's order (spins opposed in all of the Cm–Cm pairs at 3.59 Å, none at 5.10 Å and half at 5.78 Å)", "energy_meV_per_magnetic_atom": -1.5}, {"order": "spins opposed in all of the Cm–Cm pairs at 3.59 Å, all at 5.10 Å and all at 5.78 Å", "energy_meV_per_magnetic_atom": -1.2}, {"order": "spins opposed in all of the Cm–Cm pairs at 3.59 Å, none at 5.10 Å and all at 5.78 Å", "energy_meV_per_magnetic_atom": -1.1}, {"order": "spins opposed in all of the Cm–Cm pairs at 3.59 Å, all at 5.10 Å and none at 5.78 Å", "energy_meV_per_magnetic_atom": -0.9}, {"order": "parallel spins", "energy_meV_per_magnetic_atom": 0}]}, "ground_state": {"method": "r²SCAN", "program": "dft", "energy_above_hull_meV_per_atom": 24}, "notes_on_the_results": {"notes": ["By their coarse meshes of k-points, the list's energies can be several meV off.", "Spins are opposed in all of the Cm–Cm pairs at 3.59 Å and in none at 5.10 Å. The spins form (110) layers 2.5 to 5.2 Å apart, two up and two down.", "This is the lowest state found from 12 collinear starts. The list's distances and energies, per Cm, are from rougher runs with fewer k-points, on the structure relaxed from parallel spins. With the full k-points, and relaxed only where that promised a gain, this state lies 4.1 meV per Cm below parallel spins. Relaxing this order promised next to no gain, so its structure is the one to which the parallel start relaxed. The list leaves out further states, from −0.8 up.", "r²SCAN puts ytterbium's filled 4f states too high, which often closes a gap. In that functional the crystal's electrons nearly fill whole bands, so the real one may well be a semiconductor.", "Spin–orbit coupling takes the ground state's density of states at the Fermi level from 0.27 to 0.42 per eV per atom."]}}